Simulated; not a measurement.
{"formula": "Y6MgSi2S14", "space_group": "P3", "property": "electronic permittivity and Born charges", "method": {"name": "HSE06 perturbation theory, with the ions held, on the structure from r²SCAN", "program": "dft", "known_error": "In our tests of HSE06 on 19 crystals without moments, the electronic permittivity was typically 2% from the measured one, and at worst 35% too low."}, "notes": ["The indices and the reflectance, at normal incidence, hold well below the gap and above the vibrations, and the polarisability is by Clausius and Mossotti's relation. A single permittivity is a mean over directions, and the single index and the reflectance follow from the mean electronic permittivity. The principal indices are listed lowest first, and the birefringence is their spread.", "Tensors have x along a and y in the plane of a and b, and a Born tensor is that of the atom at its site's listed position, with a row for each direction of the field. An element's sites are numbered in the structure's order.", "The structure's stability wasn't tested in HSE06.", "The remaining notes are on the crystal's structure and ground state.", "The gap in r²SCAN is typically 20 to 30% too narrow, by our tests."], "values": {"electronic_permittivity": 6.14, "refractive_index": 2.48, "principal_refractive_indices": [2.472, 2.472, 2.488], "birefringence": 0.017, "reflectance_below_the_gap": 0.18, "electronic_polarisability_Å3_per_formula_unit": 72.2, "electronic_permittivity_tensor": [[6.11, 0, 0], [0, 6.11, 0], [0, 0, 6.19]], "born_charges_e": [{"site": "Y1", "mean": 3.95, "tensor": [[3.59, -0.06, 0.28], [0.05, 4.39, 0.4], [0.21, -0.03, 3.86]]}, {"site": "Y2", "mean": 3.92, "tensor": [[4.19, 0.32, 0.57], [0.42, 3.82, 0], [0.3, -0.05, 3.76]]}, {"site": "Mg", "mean": 2.05, "tensor": [[2.11, -0.03, 0], [0.03, 2.11, 0], [0, 0, 1.92]]}, {"site": "Si1", "mean": 2.9, "tensor": [[2.7, 0.2, 0], [-0.2, 2.7, 0], [0, 0, 3.3]]}, {"site": "Si2", "mean": 2.91, "tensor": [[2.7, 0.18, 0], [-0.18, 2.7, 0], [0, 0, 3.33]]}, {"site": "S1", "mean": -2.06, "tensor": [[-1.78, -0.08, 0], [0.08, -1.78, 0], [0, 0, -2.61]]}, {"site": "S2", "mean": -2.02, "tensor": [[-1.76, -0.07, 0], [0.07, -1.76, 0], [0, 0, -2.54]]}, {"site": "S3", "mean": -2.56, "tensor": [[-3.03, -0.16, 0.13], [-0.27, -1.86, -0.38], [0.05, -0.43, -2.78]]}, {"site": "S4", "mean": -2.02, "tensor": [[-2.44, 0.07, 0.02], [0.15, -1.99, -0.19], [0.15, -0.14, -1.63]]}, {"site": "S5", "mean": -2.5, "tensor": [[-2.3, 0.66, 0.13], [0.55, -2.53, 0.02], [0.11, 0.09, -2.68]]}, {"site": "S6", "mean": -2.05, "tensor": [[-2.24, -0.29, 0.17], [-0.24, -2.25, -0.08], [0.2, 0.05, -1.67]]}]}, "structure": {"cell": {"a": 9.882, "c": 5.663}, "sites": [["Y", "3d", 0.1291, 0.3574, 0], ["Y", "3d", 0.3589, 0.2297, 0.5063], ["Mg", "1a", 0, 0, 0.282], ["Si", "1b", "1/3", "2/3", 0.4109], ["Si", "1c", "2/3", "1/3", 0.9195], ["S", "1b", "1/3", "2/3", 0.7812], ["S", "1c", "2/3", "1/3", 0.2891], ["S", "3d", 0.0905, 0.2504, 0.5258], ["S", "3d", 0.107, 0.5846, 0.2632], ["S", "3d", 0.2502, 0.1575, 0.0425], ["S", "3d", 0.5222, 0.1073, 0.77]], "relaxed_in": "r²SCAN", "starting_structure": "a calculated one from the Materials Project"}, "ground_state": {"method": "r²SCAN", "program": "dft", "energy_above_hull_meV_per_atom": 0, "magnetic_order": "none"}, "run_times": {"this_property": ["HSE06 single point (23 atoms, 16 k-points): 25 s on 16 vCPUs (AMD EPYC).", "HSE06 DFPT permittivity and Born charges with their ground state (23 atoms, 16 k-points, further k-points of its own for the field's response): 52 s on 32 vCPUs (AMD EPYC).", "Together these used 34 vCPU-minutes."]}}